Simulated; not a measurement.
{"formula": "Y2HfIr2In3", "space_group": "Amm2", "property": "Mössbauer parameters", "of": {"nucleus": "193Ir"}, "method": {"name": "r²SCAN", "program": "dft", "known_error": "These runs use's own PAW data, which differ from the ground state's."}, "notes": ["Spin–orbit coupling is left out, which can move the gradients at and beside Hf, Ir and In. In our tests it moved some heavy elements' by next to nothing, and Bi's in Bi₂Se₃ by over half."], "structure": {"cell": {"a": 3.491, "b": 13.123, "c": 7.633}, "sites": [["Y", "4d", 0, 0.2103, 0], ["Hf", "2a", 0, 0, 0.3579], ["Ir", "4e", 0.5, 0.1537, 0.2952], ["In", "2b", 0.5, 0, 0.0207], ["In", "4e", 0.5, 0.1139, 0.6686]], "relaxed_in": "r²SCAN", "starting_structure": "a calculated one from the Open Quantum Materials Database"}, "values": {"sites": {"Ir": {"isomer_shift_mm_per_s": 1.59, "quadrupole_splitting_mm_per_s": 4.2, "Vzz_1e21_V_per_m2": 25.5, "asymmetry": 0.65, "Vzz_axis": "along a"}}}, "ground_state": {"method": "r²SCAN", "program": "dft", "energy_above_hull_meV_per_atom": 98, "magnetic_order": "none"}, "notes_on_the_results": {"notes": ["The parameters are for atoms at rest. Velocities are for the γ ray of 73 keV. The splitting has the sign of eQVzz, for the ground level's tabulated quadrupole moment Q of +751 mb (Stone, IAEA, INDC(NDS)-0833, 2021).", "By Löwdin's projections in the DFT code, Ir's d orbitals hold 8.13 electrons, and dxy + dx²−y² − (dxz + dyz)/2 − dz² is +0.04, with z along the axis of Vzz. These counts move charge from anions to cations, so they compare only between sites with like neighbours, and to about 0.03 electron. A positive imbalance makes Vzz more positive, but uneven p orbitals, which aren't counted, often outweigh it.", "The isomer shift is against Ir metal, from the density at the nucleus by a straight line that is fitted to the measured shifts of 7 sites. So few sites make the known error itself unsure, and five of them are complex ions, which we calculated in salts of our own choice."]}, "run_times": {"this_property": ["r²SCAN single point with electric field gradients (8 atoms, 2,304 k-points): 3.5 min on 4 vCPUs (Intel Xeon).", "r²SCAN single point with electric field gradients on a coarser k-mesh as a check (8 atoms, 1,080 k-points): 72 s on 4 vCPUs (Intel Xeon).", "r²SCAN single point (8 atoms, 528 k-points): 46 s on 4 vCPUs (AMD EPYC).", "Together these used 22 vCPU-minutes."]}}